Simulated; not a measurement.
{"formula": "K3Cd2F7", "space_group": "I4/mmm", "property": "effective masses", "method": {"name": "r²SCAN without spin–orbit coupling or phonons, as the bare bands' conductivity masses, averaged over each edge's carriers at 300 K", "program": "The DFT code and BoltzTraP2 26.3.1", "known_error": "In our tests against HSE06 with spin–orbit coupling, r²SCAN's mean masses were 8% off for the electrons of 12 semiconductors and 13% off for the holes of nine, which were mostly too light."}, "notes": ["A carrier's mass is the harmonic mean over directions.", "The distance to the next band is the least at one k-point, among the states within 0.1 eV of the edge.", "Values are capped at 50 mₑ. A heavier mass is only rough, and the interpolation's noise can make it far too light.", "Coordinates of k are in the reciprocal axes of the conventional cell.", "The remaining notes are on the crystal's structure and ground state.", "The gap of a halide in r²SCAN is typically 25 to 35% too narrow, by our tests."], "structure": {"cell": {"a": 4.385, "c": 21.882}, "sites": [["K", "2a", 0, 0, 0], ["K", "4e", 0, 0, 0.184], ["Cd", "4e", 0, 0, 0.3992], ["F", "2b", 0, 0, 0.5], ["F", "4e", 0, 0, 0.2995], ["F", "8g", 0, 0.5, 0.0975]], "relaxed_in": "r²SCAN", "starting_structure": "a calculated one, made by putting other elements into a structure from the Materials Project or the Crystallography Open Database and relaxing it with the learned potential PET-OMat"}, "values": {"electron_mass_mₑ": 0.55, "electron_masses_by_direction_mₑ": {"in the ab plane": 0.51, "along c": 0.62}, "electron_density_of_states_mass_mₑ": 0.54, "effective_density_of_conduction_states_at_300_K_per_cm3": 1e+19, "conduction_bottom_at": "Γ", "distance_to_the_next_conduction_band_eV": 1.34, "hole_mass_mₑ": 2.1, "hole_masses_by_direction_mₑ": {"in the ab plane": 1.4, "along c": "over 50"}, "hole_density_of_states_mass_mₑ": 10, "effective_density_of_valence_states_at_300_K_per_cm3": 8.1e+20, "valence_top_at": "zone-boundary point k = (0.5, 0.5, 0)", "distance_to_the_next_valence_band_eV": 0.0}, "ground_state": {"method": "r²SCAN", "program": "dft", "energy_above_hull_meV_per_atom": 21, "magnetic_order": "none"}, "notes_on_the_results": {"notes": ["Holes, whose edge lies at the zone-boundary point k = (0.5, 0.5, 0): 1.42 mₑ in the ab plane and 400 along c, with a harmonic mean of 2.12. Their density-of-states mass, with all bands and valleys, is 10.1 mₑ. Two bands meet at the edge, to within 5 meV."]}, "run_times": {"this_property": ["r²SCAN single point with band energies, 2 runs (12 atoms, 64 k-points): 7 s (bands at 35 k-points) and 7 s (bands at 1 k-point) on 4 vCPUs.", "r²SCAN single point with band energies, 5 runs (12 atoms, 64 k-points): from 6 s (bands at 187 k-points) to 25 s (bands at 320 k-points) on 16 vCPUs, summing to 65 s.", "BoltzTraP2, band interpolation and Boltzmann transport (12 atoms, 4 bands, 563 irreducible k-points): 15 s on 4 vCPUs (Intel Xeon).", "Together these used 19 vCPU-minutes."]}}